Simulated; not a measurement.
{"formula": "Ba2ZnAs2", "space_group": "Ibam", "property": "orbital make-up of the electronic states", "method": {"name": "r²SCAN+rVV10, with Löwdin's projections of the states", "program": "our DFT code", "known_error": "In our tests on 61 crystals, our DFT code and VASP agreed within 0.05 eV on a centre and 1 point on a share nine times in ten, but another choice of orbitals often changes a share by 10 to 60% of itself, and typically moves a centre by 0.1 eV, or by 0.3 for an early metal's d and 0.7 for a metal's p."}, "notes": ["Our DFT code projects the states on free atoms' orbitals, made orthogonal by Löwdin's method, and our own script averages over energy, so counts and shares are approximate.", "A shell's centre is the mean energy of the middle 80% of its filled states, over all its element's atoms, and its marks are the means around their 10% and 90% points. Its count includes its share of the bonds, so a formally empty shell has one too.", "In our tests against measurement (in arXiv:1505.05245 and arXiv:2007.11150), r²SCAN put the d states of Zn and Cd 1.6 to 3.2 eV too high.", "Energies are from the valence-band top, and states are counted down to −17 eV. A shell may have gaps between its marks, so its centre is a mean and needn't be a level. Weight in a distant band can pull a mark far out, and the centre too.", "The shares of the highest filled and the lowest empty state are means over any states that are degenerate with them. Those within 0.3 eV can differ, since a flatter band nearby can outweigh that state.", "The rest of the states lies in shells that aren't named, such as most elements' outer s, or in no orbital, as between the atoms. Most metals' empty p shells aren't projected on, so their neighbours' counts and shares take in part of that weight.", "The empty d shell of Ba is projected on for the shares, and not for the counts.", "The d shell of Ba is wide enough to take in part of the neighbours' states, so its weight in the filled states can be too high.", "These states are calculated without spin–orbit coupling, which would split Ba 5p."], "caution": "The crystal's structure or ground state is in some doubt; see the notes after the results.", "structure": {"cell": {"a": 6.871, "b": 13.432, "c": 6.546}, "sites": [["Ba", "8j", 0.1961, 0.361, 0], ["Zn", "4a", 0, 0, 0.25], ["As", "8j", 0.2012, 0.1074, 0]], "relaxed_in": "r²SCAN+rVV10", "starting_structure": "a measured one from the Crystallography Open Database"}, "values": {"filled_shells": {"Ba 5p": {"electrons_per_atom": 6.0, "centre_eV": -13.36, "lower_mark_eV": -13.7, "upper_mark_eV": -12.7}, "Zn 3d": {"electrons_per_atom": 10.0, "centre_eV": -6.98, "lower_mark_eV": -7.1, "upper_mark_eV": -6.8}, "As 4s": {"electrons_per_atom": 1.8, "centre_eV": -9.8, "lower_mark_eV": -10.9, "upper_mark_eV": -7.3}, "As 4p": {"electrons_per_atom": 4.9, "centre_eV": -1.57, "lower_mark_eV": -4.0, "upper_mark_eV": -0.5}}, "shares_within_0.3_eV_of_the_valence_band_top_percent": {"As 4p": 85, "Ba 5d": 9, "Zn 3d": 1, "As 4s": 1, "the rest": 4}, "shares_within_0.3_eV_of_the_conduction_band_bottom_percent": {"Ba 5d": 78, "As 4p": 13, "the rest": 8}, "shares_of_the_highest_filled_state_percent": {"As 4p": 90, "Ba 5d": 4, "Zn 3d": 2, "the rest": 4}, "shares_of_the_lowest_empty_state_percent": {"Ba 5d": 86, "As 4p": 10, "the rest": 4}}, "ground_state": {"method": "r²SCAN+rVV10", "program": "our DFT code", "energy_above_hull_meV_per_atom": 0, "magnetic_order": "none"}, "notes_on_the_results": {"notes": ["The highest energy at which Ba 5p holds most of the states is −13.13 eV, and the next band begins 2.45 eV above that.", "The remaining notes are on the crystal's structure and ground state.", "Learned potentials relaxed some other structures of this formula and put them higher, and DFT didn't calculate them, so one may still be lower.", "At its size, the gap in r²SCAN+rVV10 is typically 20 to 40% too narrow, by our tests, and can be under half the real one."]}, "run_times": {"this_property": ["Our DFT code, r²SCAN+rVV10 single point with density of states, 2 runs (10 atoms, 5×5×5 k-mesh, 10×10×10 k-mesh for the density of states): 21 to 48 s each on 16 vCPUs.", "Of these, the runs added for the analysis of the shells used 5.6 vCPU-minutes.", "Of these, the runs added for the analysis of the band edges used 13 vCPU-minutes."]}}